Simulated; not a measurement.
{"series": "A molecule breaks one of a surface atom's bonds (the proton's relay: none; the surface: amorphous SiO₂ with 4.1 OH per nm²; the site: 1; the bond: to *O (a back bond); the atom's end groups: (OH); the atom's bonds to the solid: 3)", "what_changes": "the etchant", "about": "These values are gathered from the members' own records, and the series may have further members that aren't given here. A pair of members is compared in the methods that have both. The methods disagree on it if two put it in opposite orders, each by more than any stated margin, and it's otherwise too close to tell if one is within that margin. Signs are counted likewise. A percentage is null where the mean size is within the margin. Agreement between methods doesn't show that they're right.", "quantities": [{"quantity": "the barrier from the lowest earlier minimum on the surface to the saddle, in eV", "methods_and_checks": ["Plane-wave PAW DFT on slabs in the DFT code, with no zero-point terms. A learned potential proposed the structures, r²SCAN+rVV10 converged them, and any other method is a single point on those. Where 17 saddles from the same search were set against experiments, mostly for small molecules on silicon and metals, r²SCAN+rVV10's energy from the gas was off by 0.38 eV on average (70% of their mean size), and too low in 16. Against seven measured activation energies of eliminations from silanes, halodisilanes and germanes in the gas, r²SCAN+rVV10 with zero-point terms was off by 0.18 eV on average (8%), and missed our mark on the changes between like reactions (0.28 eV off, or about 100% of their mean size). On those molecules ωB97M-V (7%) and CCSD(T) (5%) met our marks. The highest step of one atom's removal didn't predict the measured activation energies of eight whole etches of Si and SiO₂, and missed our mark. Three of those, all by halogens or their atoms, had a stage for which no path to a stable product was found, and the other five were off by 0.8 eV on average (about 80%). RPBE has no dispersion term, so can put a state that dispersion binds, as it does a large adsorbed molecule, far too high. The methods' agreement is therefore also counted without it. A value “on a cluster” is a hybrid's on the slab, corrected to the named method on a cluster that is cut from it, and so isn't independent of that hybrid's."], "members": [{"member": "HCl", "note": "Its own record lists a doubt.", "r²SCAN+rVV10": 1.25, "CCSD(T) on a cluster": 1.33, "HSE06-D3(BJ)": 1.25, "rev-vdW-DF2": 1.24, "RPBE": 1.38, "ωB97M-V": 1.22}, {"member": "HF", "note": "Its own record lists a doubt.", "r²SCAN+rVV10": 1.38, "CCSD(T) on a cluster": 1.47, "HSE06-D3(BJ)": 1.48, "rev-vdW-DF2": 1.39, "RPBE": 1.53, "ωB97M-V": 1.38}, {"member": "H₂O", "note": "Its own record lists a doubt.", "r²SCAN+rVV10": 1.6, "CCSD(T) on a cluster": 1.73, "HSE06-D3(BJ)": 1.71, "rev-vdW-DF2": 1.57, "RPBE": 1.79, "ωB97M-V": 1.58}], "agreement": {"margin": 0.03, "all methods but CCSD(T) on a cluster and RPBE": {"on_each_member's_sign": {"agree": 3, "disagree": 0}, "on_each_pair's_order": {"agree": 3, "disagree": 0}}, "all methods": {"on_each_member's_sign": {"agree": 3, "disagree": 0}, "on_each_pair's_order": {"agree": 3, "disagree": 0}}, "HSE06-D3(BJ) against r²SCAN+rVV10": {"on_each_member's_sign": {"agree": 3, "disagree": 0}, "on_each_pair's_order": {"agree": 3, "disagree": 0}, "mean_difference": 0.07, "mean_absolute_difference_as_percent_of_the_mean_size": 5.0, "mean_absolute_difference_in_changes_between_members_as_percent_of_their_mean_size": 31.4}, "rev-vdW-DF2 against r²SCAN+rVV10": {"on_each_member's_sign": {"agree": 3, "disagree": 0}, "on_each_pair's_order": {"agree": 3, "disagree": 0}, "mean_difference": -0.01, "mean_absolute_difference_as_percent_of_the_mean_size": 1.2, "mean_absolute_difference_in_changes_between_members_as_percent_of_their_mean_size": 11.4}, "ωB97M-V against r²SCAN+rVV10": {"on_each_member's_sign": {"agree": 3, "disagree": 0}, "on_each_pair's_order": {"agree": 3, "disagree": 0}, "mean_difference": -0.0167, "mean_absolute_difference_as_percent_of_the_mean_size": 1.2, "mean_absolute_difference_in_changes_between_members_as_percent_of_their_mean_size": 8.6}, "CCSD(T) on a cluster against r²SCAN+rVV10": {"on_each_member's_sign": {"agree": 3, "disagree": 0}, "on_each_pair's_order": {"agree": 3, "disagree": 0}, "mean_difference": 0.1, "mean_absolute_difference_as_percent_of_the_mean_size": 7.1, "mean_absolute_difference_in_changes_between_members_as_percent_of_their_mean_size": 14.3}, "RPBE against r²SCAN+rVV10": {"on_each_member's_sign": {"agree": 3, "disagree": 0}, "on_each_pair's_order": {"agree": 3, "disagree": 0}, "mean_difference": 0.157, "mean_absolute_difference_as_percent_of_the_mean_size": 11.1, "mean_absolute_difference_in_changes_between_members_as_percent_of_their_mean_size": 17.1}}}, {"quantity": "the largest rise on the whole way from the reactants to the products, any desorption included, in eV", "methods_and_checks": ["Plane-wave PAW DFT on slabs in the DFT code, with no zero-point terms. A learned potential proposed the structures, r²SCAN+rVV10 converged them, and any other method is a single point on those. Where 17 saddles from the same search were set against experiments, mostly for small molecules on silicon and metals, r²SCAN+rVV10's energy from the gas was off by 0.38 eV on average (70% of their mean size), and too low in 16. Against seven measured activation energies of eliminations from silanes, halodisilanes and germanes in the gas, r²SCAN+rVV10 with zero-point terms was off by 0.18 eV on average (8%), and missed our mark on the changes between like reactions (0.28 eV off, or about 100% of their mean size). On those molecules ωB97M-V (7%) and CCSD(T) (5%) met our marks. The highest step of one atom's removal didn't predict the measured activation energies of eight whole etches of Si and SiO₂, and missed our mark. Three of those, all by halogens or their atoms, had a stage for which no path to a stable product was found, and the other five were off by 0.8 eV on average (about 80%). RPBE has no dispersion term, so can put a state that dispersion binds, as it does a large adsorbed molecule, far too high. The methods' agreement is therefore also counted without it. A value “on a cluster” is a hybrid's on the slab, corrected to the named method on a cluster that is cut from it, and so isn't independent of that hybrid's."], "members": [{"member": "HCl", "note": "Its own record lists a doubt.", "r²SCAN+rVV10": 1.25, "CCSD(T) on a cluster": 1.33, "HSE06-D3(BJ)": 1.25, "rev-vdW-DF2": 1.24, "RPBE": 1.38, "ωB97M-V": 1.22}, {"member": "HF", "note": "Its own record lists a doubt.", "r²SCAN+rVV10": 1.38, "CCSD(T) on a cluster": 1.47, "HSE06-D3(BJ)": 1.48, "rev-vdW-DF2": 1.39, "RPBE": 1.53, "ωB97M-V": 1.38}, {"member": "H₂O", "note": "Its own record lists a doubt.", "r²SCAN+rVV10": 1.6, "CCSD(T) on a cluster": 1.73, "HSE06-D3(BJ)": 1.71, "rev-vdW-DF2": 1.57, "RPBE": 1.79, "ωB97M-V": 1.58}], "agreement": {"margin": 0.03, "all methods but CCSD(T) on a cluster and RPBE": {"on_each_member's_sign": {"agree": 3, "disagree": 0}, "on_each_pair's_order": {"agree": 3, "disagree": 0}}, "all methods": {"on_each_member's_sign": {"agree": 3, "disagree": 0}, "on_each_pair's_order": {"agree": 3, "disagree": 0}}, "HSE06-D3(BJ) against r²SCAN+rVV10": {"on_each_member's_sign": {"agree": 3, "disagree": 0}, "on_each_pair's_order": {"agree": 3, "disagree": 0}, "mean_difference": 0.07, "mean_absolute_difference_as_percent_of_the_mean_size": 5.0, "mean_absolute_difference_in_changes_between_members_as_percent_of_their_mean_size": 31.4}, "rev-vdW-DF2 against r²SCAN+rVV10": {"on_each_member's_sign": {"agree": 3, "disagree": 0}, "on_each_pair's_order": {"agree": 3, "disagree": 0}, "mean_difference": -0.01, "mean_absolute_difference_as_percent_of_the_mean_size": 1.2, "mean_absolute_difference_in_changes_between_members_as_percent_of_their_mean_size": 11.4}, "ωB97M-V against r²SCAN+rVV10": {"on_each_member's_sign": {"agree": 3, "disagree": 0}, "on_each_pair's_order": {"agree": 3, "disagree": 0}, "mean_difference": -0.0167, "mean_absolute_difference_as_percent_of_the_mean_size": 1.2, "mean_absolute_difference_in_changes_between_members_as_percent_of_their_mean_size": 8.6}, "CCSD(T) on a cluster against r²SCAN+rVV10": {"on_each_member's_sign": {"agree": 3, "disagree": 0}, "on_each_pair's_order": {"agree": 3, "disagree": 0}, "mean_difference": 0.1, "mean_absolute_difference_as_percent_of_the_mean_size": 7.1, "mean_absolute_difference_in_changes_between_members_as_percent_of_their_mean_size": 14.3}, "RPBE against r²SCAN+rVV10": {"on_each_member's_sign": {"agree": 3, "disagree": 0}, "on_each_pair's_order": {"agree": 3, "disagree": 0}, "mean_difference": 0.157, "mean_absolute_difference_as_percent_of_the_mean_size": 11.1, "mean_absolute_difference_in_changes_between_members_as_percent_of_their_mean_size": 17.1}}}, {"quantity": "the saddle's energy from the gas, in eV", "methods_and_checks": ["Plane-wave PAW DFT on slabs in the DFT code, with no zero-point terms. A learned potential proposed the structures, r²SCAN+rVV10 converged them, and any other method is a single point on those. Where 17 saddles from the same search were set against experiments, mostly for small molecules on silicon and metals, r²SCAN+rVV10's energy from the gas was off by 0.38 eV on average (70% of their mean size), and too low in 16. Against seven measured activation energies of eliminations from silanes, halodisilanes and germanes in the gas, r²SCAN+rVV10 with zero-point terms was off by 0.18 eV on average (8%), and missed our mark on the changes between like reactions (0.28 eV off, or about 100% of their mean size). On those molecules ωB97M-V (7%) and CCSD(T) (5%) met our marks. The highest step of one atom's removal didn't predict the measured activation energies of eight whole etches of Si and SiO₂, and missed our mark. Three of those, all by halogens or their atoms, had a stage for which no path to a stable product was found, and the other five were off by 0.8 eV on average (about 80%). RPBE has no dispersion term, so can put a state that dispersion binds, as it does a large adsorbed molecule, far too high. The methods' agreement is therefore also counted without it. A value “on a cluster” is a hybrid's on the slab, corrected to the named method on a cluster that is cut from it, and so isn't independent of that hybrid's."], "members": [{"member": "HCl", "note": "Its own record lists a doubt.", "r²SCAN+rVV10": 0.74, "CCSD(T) on a cluster": 0.94, "HSE06-D3(BJ)": 0.76, "rev-vdW-DF2": 0.77, "RPBE": 1.21, "ωB97M-V": 0.81}, {"member": "HF", "note": "Its own record lists a doubt.", "r²SCAN+rVV10": 0.64, "CCSD(T) on a cluster": 0.87, "HSE06-D3(BJ)": 0.78, "rev-vdW-DF2": 0.69, "RPBE": 1.1, "ωB97M-V": 0.76}, {"member": "H₂O", "note": "Its own record lists a doubt.", "r²SCAN+rVV10": 0.85, "CCSD(T) on a cluster": 1.07, "HSE06-D3(BJ)": 0.97, "rev-vdW-DF2": 0.85, "RPBE": 1.34, "ωB97M-V": 0.92}], "agreement": {"margin": 0.03, "all methods but CCSD(T) on a cluster and RPBE": {"on_each_member's_sign": {"agree": 3, "disagree": 0}, "on_each_pair's_order": {"agree": 2, "disagree": 0, "too_close_to_tell": 1}}, "all methods": {"on_each_member's_sign": {"agree": 3, "disagree": 0}, "on_each_pair's_order": {"agree": 2, "disagree": 0, "too_close_to_tell": 1}}, "HSE06-D3(BJ) against r²SCAN+rVV10": {"on_each_member's_sign": {"agree": 3, "disagree": 0}, "on_each_pair's_order": {"agree": 2, "disagree": 0, "too_close_to_tell": 1}, "mean_difference": 0.0933, "mean_absolute_difference_as_percent_of_the_mean_size": 12.6, "mean_absolute_difference_in_changes_between_members_as_percent_of_their_mean_size": 57.1}, "rev-vdW-DF2 against r²SCAN+rVV10": {"on_each_member's_sign": {"agree": 3, "disagree": 0}, "on_each_pair's_order": {"agree": 3, "disagree": 0}, "mean_difference": 0.0267, "mean_absolute_difference_as_percent_of_the_mean_size": 3.6, "mean_absolute_difference_in_changes_between_members_as_percent_of_their_mean_size": 23.8}, "ωB97M-V against r²SCAN+rVV10": {"on_each_member's_sign": {"agree": 3, "disagree": 0}, "on_each_pair's_order": {"agree": 3, "disagree": 0}, "mean_difference": 0.0867, "mean_absolute_difference_as_percent_of_the_mean_size": 11.7, "mean_absolute_difference_in_changes_between_members_as_percent_of_their_mean_size": 23.8}, "CCSD(T) on a cluster against r²SCAN+rVV10": {"on_each_member's_sign": {"agree": 3, "disagree": 0}, "on_each_pair's_order": {"agree": 3, "disagree": 0}, "mean_difference": 0.217, "mean_absolute_difference_as_percent_of_the_mean_size": 29.1, "mean_absolute_difference_in_changes_between_members_as_percent_of_their_mean_size": 14.3}, "RPBE against r²SCAN+rVV10": {"on_each_member's_sign": {"agree": 3, "disagree": 0}, "on_each_pair's_order": {"agree": 3, "disagree": 0}, "mean_difference": 0.473, "mean_absolute_difference_as_percent_of_the_mean_size": 63.7, "mean_absolute_difference_in_changes_between_members_as_percent_of_their_mean_size": 14.3}}}, {"quantity": "the adsorption energy, in eV", "methods_and_checks": ["Plane-wave PAW DFT on slabs in the DFT code, with no zero-point terms. A learned potential proposed the structures, r²SCAN+rVV10 converged them, and any other method is a single point on those. Where 17 saddles from the same search were set against experiments, mostly for small molecules on silicon and metals, r²SCAN+rVV10's energy from the gas was off by 0.38 eV on average (70% of their mean size), and too low in 16. Against seven measured activation energies of eliminations from silanes, halodisilanes and germanes in the gas, r²SCAN+rVV10 with zero-point terms was off by 0.18 eV on average (8%), and missed our mark on the changes between like reactions (0.28 eV off, or about 100% of their mean size). On those molecules ωB97M-V (7%) and CCSD(T) (5%) met our marks. The highest step of one atom's removal didn't predict the measured activation energies of eight whole etches of Si and SiO₂, and missed our mark. Three of those, all by halogens or their atoms, had a stage for which no path to a stable product was found, and the other five were off by 0.8 eV on average (about 80%). RPBE has no dispersion term, so can put a state that dispersion binds, as it does a large adsorbed molecule, far too high. The methods' agreement is therefore also counted without it. A value “on a cluster” is a hybrid's on the slab, corrected to the named method on a cluster that is cut from it, and so isn't independent of that hybrid's."], "members": [{"member": "HCl", "note": "Its own record lists a doubt.", "r²SCAN+rVV10": -0.52, "CCSD(T) on a cluster": -0.39, "HSE06-D3(BJ)": -0.49, "rev-vdW-DF2": -0.47, "RPBE": -0.17, "ωB97M-V": -0.41}, {"member": "HF", "note": "Its own record lists a doubt.", "r²SCAN+rVV10": -0.74, "CCSD(T) on a cluster": -0.6, "HSE06-D3(BJ)": -0.69, "rev-vdW-DF2": -0.7, "RPBE": -0.43}, {"member": "H₂O", "note": "Its own record lists a doubt.", "r²SCAN+rVV10": -0.75, "CCSD(T) on a cluster": -0.66, "HSE06-D3(BJ)": -0.74, "rev-vdW-DF2": -0.72, "RPBE": -0.44, "ωB97M-V": -0.67}]}, {"quantity": "the reaction energy, in eV", "methods_and_checks": ["Plane-wave PAW DFT on slabs in the DFT code, with no zero-point terms. A learned potential proposed the structures, r²SCAN+rVV10 converged them, and any other method is a single point on those. Where 17 saddles from the same search were set against experiments, mostly for small molecules on silicon and metals, r²SCAN+rVV10's energy from the gas was off by 0.38 eV on average (70% of their mean size), and too low in 16. Against seven measured activation energies of eliminations from silanes, halodisilanes and germanes in the gas, r²SCAN+rVV10 with zero-point terms was off by 0.18 eV on average (8%), and missed our mark on the changes between like reactions (0.28 eV off, or about 100% of their mean size). On those molecules ωB97M-V (7%) and CCSD(T) (5%) met our marks. The highest step of one atom's removal didn't predict the measured activation energies of eight whole etches of Si and SiO₂, and missed our mark. Three of those, all by halogens or their atoms, had a stage for which no path to a stable product was found, and the other five were off by 0.8 eV on average (about 80%). RPBE has no dispersion term, so can put a state that dispersion binds, as it does a large adsorbed molecule, far too high. The methods' agreement is therefore also counted without it. A value “on a cluster” is a hybrid's on the slab, corrected to the named method on a cluster that is cut from it, and so isn't independent of that hybrid's."], "members": [{"member": "HCl", "note": "Its own record lists a doubt. It's to the lowest product found, which is at another bond or site than the path. The path's own is +0.50 eV in r²SCAN+rVV10. ", "r²SCAN+rVV10": -1.11, "CCSD(T) on a cluster": -0.99, "HSE06-D3(BJ)": -1.18, "rev-vdW-DF2": -1.08, "RPBE": -0.95, "ωB97M-V": -1.07}, {"member": "HF", "note": "Its own record lists a doubt. It's to the lowest product found, which is at another bond or site than the path. The path's own is -0.21 eV in r²SCAN+rVV10. ", "r²SCAN+rVV10": -1.66, "CCSD(T) on a cluster": -1.56, "HSE06-D3(BJ)": -1.61, "rev-vdW-DF2": -1.58, "RPBE": -1.48, "ωB97M-V": -1.59}, {"member": "H₂O", "note": "Its own record lists a doubt. It's to the lowest product found. The path's own is -1.12 eV in r²SCAN+rVV10.", "r²SCAN+rVV10": -1.27, "CCSD(T) on a cluster": -1.19, "HSE06-D3(BJ)": -1.26, "rev-vdW-DF2": -1.22, "RPBE": -1.04, "ωB97M-V": -1.23}], "agreement": {"margin": 0.03, "all methods but CCSD(T) on a cluster and RPBE": {"on_each_member's_sign": {"agree": 3, "disagree": 0}, "on_each_pair's_order": {"agree": 3, "disagree": 0}}, "all methods": {"on_each_member's_sign": {"agree": 3, "disagree": 0}, "on_each_pair's_order": {"agree": 3, "disagree": 0}}, "HSE06-D3(BJ) against r²SCAN+rVV10": {"on_each_member's_sign": {"agree": 3, "disagree": 0}, "on_each_pair's_order": {"agree": 3, "disagree": 0}, "mean_difference": -0.00333, "mean_absolute_difference_as_percent_of_the_mean_size": 3.2, "mean_absolute_difference_in_changes_between_members_as_percent_of_their_mean_size": 21.8}, "rev-vdW-DF2 against r²SCAN+rVV10": {"on_each_member's_sign": {"agree": 3, "disagree": 0}, "on_each_pair's_order": {"agree": 3, "disagree": 0}, "mean_difference": 0.0533, "mean_absolute_difference_as_percent_of_the_mean_size": 4.0, "mean_absolute_difference_in_changes_between_members_as_percent_of_their_mean_size": 9.1}, "ωB97M-V against r²SCAN+rVV10": {"on_each_member's_sign": {"agree": 3, "disagree": 0}, "on_each_pair's_order": {"agree": 3, "disagree": 0}, "mean_difference": 0.05, "mean_absolute_difference_as_percent_of_the_mean_size": 3.7, "mean_absolute_difference_in_changes_between_members_as_percent_of_their_mean_size": 5.5}, "CCSD(T) on a cluster against r²SCAN+rVV10": {"on_each_member's_sign": {"agree": 3, "disagree": 0}, "on_each_pair's_order": {"agree": 3, "disagree": 0}, "mean_difference": 0.1, "mean_absolute_difference_as_percent_of_the_mean_size": 7.4, "mean_absolute_difference_in_changes_between_members_as_percent_of_their_mean_size": 7.3}, "RPBE against r²SCAN+rVV10": {"on_each_member's_sign": {"agree": 3, "disagree": 0}, "on_each_pair's_order": {"agree": 3, "disagree": 0}, "mean_difference": 0.19, "mean_absolute_difference_as_percent_of_the_mean_size": 14.1, "mean_absolute_difference_in_changes_between_members_as_percent_of_their_mean_size": 12.7}}}]}